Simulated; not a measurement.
{"material": "amorphous Ge₃₁Sb₂₇Te₂₅S₁₇", "family": "selector and phase-change alloys", "design": {"base": "Ge", "second": "Sb", "second_percent": 27, "third": "Te", "third_percent": 25, "fourth": "S", "fourth_percent": 17}, "nominal_atomic_percent": {"Ge": 31.0, "S": 17.0, "Sb": 27.0, "Te": 25.0}, "method": "One cell of this glass, which learned potentials quenched from the melt and DFT then relaxed. One cell's values scatter about the glass's. The melts were cooled under a load, which was chosen to bring six trial glasses near their measured densities. So fast a quench leaves more disorder than a real glass has, and the composition may really crystallise or unmix. VASP then calculated the cells in r²SCAN+rVV10 at one k-point, without spin. A cell counts as relaxed if no force is over 0.15 eV/Å. A learned potential proposes how the ions follow a strain or a field, and directions in which it slides are pinned. That can leave one cell's modulus a fifth too high. The moduli are Voigt's averages, an upper bound. Neighbours are counted within 0.4 Å of the sum of their covalent radii but not across four-membered rings, and their means are over the atoms. The mean bond length averages each kind of bond's median. The formation energy is from the elements' crystals and molecules, whose runs had their own cutoff and k-meshes, with no correction. The electrons' responses are plain r²SCAN's. The spectrum is of independent electrons on a finer mesh, with the empty bands raised by HSE06's shift. Tauc's line is fitted where α is 100,000 to 400,000 per cm. The index is at 1550 nm, from that spectrum alone. The index leaves out the defects' absorption, below the Tauc gap or under 0.25 eV in r²SCAN. A nearly gapless cell's index can be a fifth from the others'.", "check_against_measurements": {"summary": "Against measurements on chalcogenide films and glasses, this method's mean error, and its root-mean-square error in a change, were: density 3% low and 4% (32 cases, and 1 with no value); Young's modulus 14% low and 20% (32 cases); index 7% high and 11% (18 cases); dielectric constant κ 4% high and 24% (8 cases, and 2 with no value); Tauc gap 22% low and 29% (27 cases). Over amorphous materials of all sorts, they were 1% high and 2% for 50 bond lengths, and 1% high and 13% for 53 coordination numbers. Between like materials the Tauc gap did no better than predicting no change. There were too few cases to judge dielectric constant κ. No formation energy or thermal conductivity was compared.", "properties": {"density": {"bar": "met", "least_change_taken_as_resolved": "10%"}, "Young's modulus": {"bar": "missed, with an error in a change of 20%, against a bar of 13% and 44% for predicting no change", "least_change_taken_as_resolved": "22%"}, "refractive index": {"bar": "missed, with an error in a change of 11%, against a bar of 3.5% and 22% for predicting no change", "least_change_taken_as_resolved": "13%"}, "mean bond length": {"bar": "missed, with an error in a change of 2.7% among films, against a bar of 2% and 22% for predicting no change", "least_change_taken_as_resolved": "4%"}, "mean coordination number": {"bar": "missed, with an error in a change of 13% (15% among films), against a bar of 10% and 69% for predicting no change", "least_change_taken_as_resolved": "17%"}}, "failed": {"Tauc gap, between like materials": "an error in a change of 29%, against a bar of 9% and 24% for predicting no change"}}, "atoms_in_the_cell": {"Ge": 30, "S": 17, "Sb": 26, "Te": 24}, "density_g_per_cm3": 5.203, "youngs_modulus_gpa": 30.253, "mean_coordination": 2.969, "mean_bond_length_angstrom": 2.644, "formation_energy_ev_per_atom": -0.0, "bulk_modulus_gpa": 22.661, "shear_modulus_gpa": 11.841, "failures": [], "structure_from_the_learned_potential": {"cubic_cell_side_angstrom": 14.169, "positions_angstrom": {"Ge": [[2.489, 13.831, 6.965], [2.183, 6.867, 4.569], [7.842, 11.463, 13.908], [7.962, 1.205, 10.363], [1.295, 3.894, 6.778], [6.37, 0.017, 0.341], [8.326, 3.422, 6.488], [11.723, 5.272, 8.427], [1.828, 5.392, 2.482], [7.284, 8.021, 12.595], [8.71, 6.688, 2.709], [10.291, 2.562, 12.492], [1.421, 11.7, 6.353], [11.269, 7.584, 0.657], [8.052, 0.27, 4.043], [3.782, 8.777, 5.025], [0.07, 7.529, 5.795], [4.508, 2.74, 0.881], [13.122, 4.211, 10.17], [11.654, 7.579, 9.473], [12.393, 5.121, 2.948], [2.977, 14.1, 13.04], [10.044, 3.497, 8.312], [12.624, 2.409, 11.809], [13.276, 13.421, 13.83], [6.206, 8.207, 5.132], [3.489, 3.518, 12.918], [2.838, 9.796, 7.046], [9.645, 13.603, 11.142], [6.529, 5.678, 5.398]], "S": [[4.561, 13.189, 6.255], [10.386, 8.342, 2.754], [6.784, 2.497, 0.778], [13.284, 6.755, 1.653], [8.662, 9.226, 13.877], [1.737, 8.994, 12.001], [6.737, 4.847, 7.615], [7.965, 11.781, 11.536], [1.812, 2.039, 12.786], [0.213, 3.953, 3.261], [4.046, 0.496, 1.003], [6.345, 1.739, 4.442], [6.735, 8.081, 2.872], [10.909, 2.47, 4.563], [9.093, 13.634, 5.913], [2.885, 5.413, 6.308], [9.53, 0.573, 13.235]], "Sb": [[4.761, 8.916, 12.344], [5.285, 12.828, 8.589], [13.6, 10.037, 9.394], [4.868, 3.051, 8.225], [1.858, 6.759, 10.78], [13.081, 11.547, 7.032], [7.432, 3.484, 3.086], [13.672, 10.561, 2.702], [12.425, 9.414, 5.154], [9.746, 1.717, 2.512], [11.405, 0.338, 5.671], [3.602, 10.579, 3.059], [7.62, 10.486, 5.616], [1.107, 8.104, 8.17], [9.623, 8.96, 7.007], [13.562, 3.377, 14.09], [8.735, 3.739, 10.672], [11.089, 11.858, 14.104], [4.199, 10.208, 9.258], [5.407, 3.915, 11.015], [4.582, 7.197, 0.569], [1.87, 11.104, 10.681], [8.529, 10.437, 2.831], [8.964, 7.579, 10.536], [1.503, 12.444, 3.822], [9.975, 10.302, 11.105]], "Te": [[1.407, 3.696, 9.423], [1.704, 8.831, 1.961], [6.493, 12.644, 3.054], [10.904, 12.28, 2.765], [3.183, 0.398, 9.398], [13.319, 14.162, 11.316], [9.975, 11.417, 8.552], [12.755, 9.649, 13.839], [10.741, 4.227, 0.291], [13.071, 5.114, 6.144], [4.009, 3.926, 3.088], [9.198, 6.178, 5.385], [5.764, 0.858, 11.758], [2.261, 5.735, 13.665], [5.144, 11.213, 14.048], [1.328, 12.156, 14.136], [11.64, 1.409, 8.28], [13.368, 1.092, 1.473], [6.824, 5.739, 13.803], [7.07, 1.274, 7.876], [7.281, 8.37, 8.516], [1.379, 1.545, 5.481], [12.883, 6.441, 11.626], [4.623, 6.604, 10.054]]}}, "structure_relaxed_by_dft": {"cubic_cell_side_angstrom": 14.19, "positions_angstrom": {"Ge": [[2.467, 13.906, 7.054], [2.043, 7.181, 4.278], [7.725, 11.613, 13.835], [7.998, 1.278, 10.298], [1.303, 3.991, 6.731], [6.057, 13.684, 0.862], [8.29, 3.475, 6.405], [11.726, 5.295, 8.391], [1.961, 5.183, 2.696], [7.363, 7.947, 12.764], [8.892, 6.676, 2.808], [10.336, 2.637, 12.508], [1.346, 11.827, 6.317], [11.151, 7.656, 0.591], [8.138, 0.075, 3.876], [3.818, 8.892, 4.968], [14.165, 7.553, 5.743], [4.468, 2.597, 0.978], [13.141, 4.148, 10.068], [11.748, 7.59, 9.53], [12.327, 5.111, 2.62], [3.099, 13.804, 13.209], [10.05, 3.512, 8.22], [12.638, 2.373, 11.72], [13.308, 13.407, 13.717], [6.235, 8.245, 5.254], [3.509, 3.599, 13.106], [2.847, 9.951, 6.984], [9.671, 13.647, 11.098], [6.526, 5.698, 5.49]], "S": [[4.51, 13.2, 6.296], [10.502, 8.405, 2.812], [6.701, 2.409, 0.753], [13.239, 6.785, 1.435], [8.444, 9.394, 14.111], [1.876, 8.997, 12.008], [6.797, 4.954, 7.745], [7.92, 11.828, 11.489], [1.824, 2.173, 12.624], [0.147, 3.923, 3.042], [3.77, 0.417, 1.216], [6.502, 1.634, 4.317], [6.905, 8.225, 2.984], [10.848, 2.507, 4.374], [9.189, 13.646, 5.855], [2.83, 5.473, 6.127], [9.555, 0.632, 13.173]], "Sb": [[4.831, 8.76, 12.201], [5.333, 12.882, 8.627], [13.592, 10.167, 9.49], [4.964, 3.145, 8.255], [1.782, 6.83, 10.664], [13.038, 11.673, 7.096], [7.562, 3.344, 2.89], [13.536, 10.564, 2.845], [12.33, 9.493, 5.3], [9.869, 1.638, 2.256], [11.471, 0.395, 5.515], [3.497, 10.618, 2.947], [7.707, 10.484, 5.816], [1.074, 8.243, 8.119], [9.679, 8.894, 7.196], [14.047, 3.232, 13.807], [8.835, 3.843, 10.616], [11.055, 11.965, 14.175], [4.217, 10.286, 9.209], [5.522, 3.74, 11.181], [4.671, 7.279, 0.619], [1.915, 11.143, 10.747], [8.55, 10.33, 3.007], [9.22, 7.632, 10.791], [1.383, 12.456, 3.73], [10.087, 10.538, 11.165]], "Te": [[1.458, 3.753, 9.35], [1.628, 8.747, 1.931], [6.303, 12.368, 3.314], [11.192, 12.392, 2.834], [3.255, 0.451, 9.458], [13.336, 14.12, 11.183], [9.938, 11.501, 8.564], [12.657, 9.709, 13.798], [10.502, 4.148, 0.46], [13.046, 5.122, 6.079], [4.011, 3.686, 3.283], [9.235, 6.242, 5.495], [5.818, 0.864, 11.754], [2.279, 5.765, 14.14], [4.884, 11.526, 13.767], [1.268, 11.977, 14.165], [11.671, 1.433, 8.168], [13.533, 1.105, 1.31], [6.937, 5.699, 14.019], [7.063, 1.298, 7.796], [7.415, 8.31, 8.812], [1.306, 1.595, 5.565], [12.836, 6.265, 11.676], [4.612, 6.597, 10.225]]}}, "run_times": ["melt and quench on a learned NEP in LAMMPS, and an anneal on PET-MAD-S 1.6, 6 runs (97 to 103 atoms): 999 to 1,129 s each on 4 vCPUs (AMD EPYC).", "r²SCAN+rVV10 relaxation in VASP, 6 runs (97 to 103 atoms): 668 to 1,727 s each on 16 vCPUs (AMD EPYC, Intel Xeon).", "r²SCAN response to a field in VASP, 2 runs (97 atoms): 1,604 to 2,989 s each on 16 vCPUs (Intel Xeon).", "r²SCAN+rVV10 force constants in VASP, 2 runs (97 atoms): 578 to 644 s each on 16 vCPUs (AMD EPYC).", "r²SCAN+rVV10 elastic constants in VASP, 6 runs (97 to 103 atoms): 843 to 1,766 s each on 16 vCPUs (AMD EPYC, Intel Xeon).", "HSE06 levels in VASP, 4 runs (97 to 103 atoms): 149 to 291 s each on 16 vCPUs (AMD EPYC).", "r²SCAN optical spectrum in VASP, 4 runs (97 to 103 atoms): 569 to 909 s each on 16 vCPUs (AMD EPYC).", "r²SCAN response to a field in VASP, with no result, 2 runs: 64 to 122 s each on 16 vCPUs (AMD EPYC, Intel Xeon)."]}